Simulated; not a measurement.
{"formula": "TiPt", "space_group": "Pmma", "property": "electric field gradients and quadrupole couplings", "method": {"name": "r²SCAN", "program": "dft", "known_error": "In our tests on 74 crystals, none a known magnet or with a U, 83 quadrupole couplings lay typically 10% from the measured ones, but small ones can be far off, and in four salts with nearly degenerate d orbitals Fe's Mössbauer splittings were mostly 1.6 to 3 times too large."}, "notes": ["The gradients are for atoms at rest. Vzz is the tensor's principal value of largest size. A coupling is the size of eQVzz/h, for the isotope's tabulated quadrupole moment Q (Stone, IAEA, INDC(NDS)-0833, 2021).", "Spin–orbit coupling is left out, which can move the gradients at and beside Pt. In our tests it moved some heavy elements' by next to nothing, and Bi's in Bi₂Se₃ by over half.", "The gradients are those of the magnetic state, whose order, uneven filling of the orbitals or slight distortion can give a site a gradient or an asymmetry that the structure's symmetry forbids. Where it makes a site's atoms differ, the largest is given. An NQR line leaves out the hyperfine field of that order, which would split it.", "The remaining notes are on the crystal's structure and ground state.", "A real form can lie above another if it is made at high pressure or temperature. DFT can also misrank two forms, as r²SCAN puts rutile above anatase, and hcp Co above bcc."], "caution": "Some of these results are doubtful; see the notes after them.", "structure": {"cell": {"a": 4.594, "b": 2.774, "c": 4.854}, "sites": [["Ti", "2e", 0.25, 0, 0.1992], ["Pt", "2f", 0.25, 0.5, 0.687]], "relaxed_in": "r²SCAN", "starting_structure": "a calculated one from the Materials Project"}, "values": {"sites": {"Ti": {"Vzz_1e21_V_per_m2": -0.55, "asymmetry": 0.98, "isotope": "49Ti", "quadrupole_coupling_size_MHz": 3.28, "highest_NQR_line_MHz": 0.63}, "Pt": {"Vzz_1e21_V_per_m2": null}}}, "ground_state": {"method": "r²SCAN", "program": "dft", "energy_above_hull_meV_per_atom": 7, "magnetic_order": "antiferromagnetic", "kind_of_order_is_decided_in_this_method": false}, "notes_on_the_results": {"notes": ["In 10²¹ V/m², Vzz comes out as +2.18 (asymmetry 0.51) at Pt. That isn't given as a value, since it's what is left of large parts that cancel, on which our codes have disagreed.", "At Ti, a coarser mesh of k-points changes the gradient by 8%.", "Where the asymmetry is near 1, Vzz's sign and axis say little.", "The remaining notes are on the crystal's structure and ground state.", "The crystal lies 7 meV per atom above another structure of this formula, one built by analogy in space group P2_1/m.", "The magnetic order is undecided, since the lowest states are too close to rank with confidence. DFT often gives a metal weak moments that the real one lacks, so this one's may not be real."]}, "run_times": {"this_property": ["r²SCAN single point with electric field gradients, 2 runs (8 atoms, spin-polarised): 32 s (1,530 k-points) and 67 s (3,024 k-points) on 16 vCPUs."]}}